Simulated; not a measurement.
{"formula": "CdZn4O5", "space_group": "I-4m2", "property": "point defect", "of": {"defect": "interstitial Cd"}, "method": {"name": "HSE06 supercell at one k-point, with the atoms held where r²SCAN left them after a search in PBEsol, and corrected for its size", "program": "VASP 6.6.1, with our DFT code for the band gap and the permittivities, and pydefect 0.10.1 for the correction"}, "notes": ["Charges from +2 to 0 were calculated, in a supercell of 90 atoms whose images lie 9.8 Å apart. There, at one mean-value k-point, away from Γ, VASP relaxed seven defect structures with PBEsol, and then, with r²SCAN, the best at each charge that the defect held. A relaxation stops, often at its first step in the second functional, once it is predicted to gain under 4 meV more in the first or 8 meV in the second, and that gain is counted. One that runs out of steps may have up to 50 meV left. The size correction (after Kumagai and Oba) uses a static permittivity of 10.1 to 10.4 by axis.", "Each charge's spin was chosen at a k-point that splits degenerate levels, and in PBEsol unless another came close there, so a higher one may be the true one. Only its likeliest places were calculated, so a lower one may have been missed. Only the nearest neighbours are listed, so longer bonds may be left out.", "The remaining notes are on the crystal's structure and ground state.", "The gap of an oxide of Zn, Cd, In or tetravalent Sn in r²SCAN is often half the real one."], "caution": "Some of these results are doubtful; see the notes after them.", "values": {"host_band_gap_eV": 1.89, "stable_charges": [2, 1, 0], "further_charges_may_be_stable": true, "transition_levels": [{"charges": "+2/+1", "above_valence_band_eV": 1.48, "below_conduction_band_eV": 0.4}, {"charges": "+1/0", "above_valence_band_eV": null, "below_conduction_band_eV": null}]}, "structure": {"cell": {"a": 3.276, "c": 23.46}, "sites": [["Cd", "2a", 0, 0, 0], ["Zn", "4e", 0, 0, 0.2028], ["Zn", "4e", 0, 0, 0.3914], ["O", "2c", 0, 0.5, 0.25], ["O", "4f", 0, 0.5, 0.0615], ["O", "4f", 0, 0.5, 0.6557]], "relaxed_in": "r²SCAN", "starting_structure": "a calculated one, made by putting other elements into a structure from the Materials Project or the Crystallography Open Database and relaxing it with the learned potential PET-OMat"}, "ground_state": {"method": "r²SCAN", "program": "our DFT code", "energy_above_hull_meV_per_atom": 38, "magnetic_order": "none"}, "notes_on_the_results": {"notes": ["VASP then ran HSE06 on three of the defect's structures and on the perfect cell, with the atoms held. Those are the states that were stable in r²SCAN or might become so, and the hybrid hasn't tested any other charge. The valence-band top is the perfect cell's highest level, moved by r²SCAN's step from its k-point to the true top, and the gap of 1.9 eV is HSE06's by our DFT code.", "As the Fermi level rises through the gap, the defect's charge goes from +2 to +1, then 0. (+2/+1) lies 1.48 eV above the valence-band top and 0.40 eV below the conduction-band bottom. (+1/0) isn't settled: at a charge of 0, a further electron may well be held like the one before it, but this method can't show by how much. It isn't known whether the defect can turn negative.", "Counting from the valence-band top, the study from r²SCAN's energies, in the same gap, has (+2/+1) at 1.51 eV; (+1/0) at 1.87 eV.", "At a charge of +2, it has 4 O at 2.16 Å. At a charge of +1, with one unpaired electron and 80% of the atoms' spin on four O and two Cd, it has 2 O at 2.05 Å, and one Cd atom has moved 1.1 Å away from it.", "These further numbers aren't settled. By HSE06's own states, at +2, +1 and 0, (+1/0) lies 0.04 eV inside the conduction band."], "on_the_method": {"known_error": "This sort of defect wasn't checked systematically, but donors' levels deeper than 0.1 eV were 0.3 eV from measured ones on average, and anion vacancies' 0.5 eV."}}, "run_times": {"this_property": ["Our DFT code, r²SCAN single point (10 atoms, 81 k-points): 4 s on 4 vCPUs (Intel Xeon 6975P-C).", "Our DFT code, HSE06 single point (10 atoms, 144 k-points): 15 min on 16 vCPUs (AMD EPYC).", "Our DFT code, r²SCAN single point with band energies (10 atoms, 243 k-points, bands at 4 k-points): 8 s on 4 vCPUs (AMD EPYC 9R45).", "Our DFT code, r²SCAN DFPT Γ-point phonons, permittivity and Born charges with their ground state (10 atoms, 288 k-points, 1,944-point k-mesh for the density and further k-points of its own for the field's response): 9.3 min on 4 vCPUs (Intel Xeon 6975P-C).", "pydefect, finite-size charge corrections, 9 runs: 2 to 3 s each on 4 vCPUs, summing to 24 s.", "Its runs, timed or not, include those on the perfect crystal, and the semilocal search for the defect's structures."]}}